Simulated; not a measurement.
{"formula": "Mn2P5O16", "space_group": "P2/c", "property": "refractive index and optical absorption", "method": {"name": "r²SCAN+U by independent particles, moved to HSE06's gap, without excitons, local fields, phonons or spin–orbit coupling", "program": "dft", "known_error": "We have no test on magnets, and in our tests on 54 other crystals with direct gaps over 1.2 eV, it missed the refractive index measured below the gap by 3% on average."}, "notes": ["In a magnet one shift for all transitions is crude, and those within an ion's own shell, which colour many such crystals, are missing.", "HSE06 can hold up moments and open a false gap in a compound that is really a metal, as many with one d electron or a mixed valence are.", "The onsets share the error of HSE06's gap. In our tests on 44 magnetic insulators of 3d metals, HSE06 missed the measured gap, mostly an edge of absorption, by 0.7 eV on average, and was usually too wide.", "The remaining notes are on the crystal's structure and ground state.", "In our tests on oxides, the gap in r²SCAN with a U missed measured ones by 0.5 eV on average, and was about as often too wide as too narrow.", "r²SCAN+U can choose the wrong magnetic order, or give one to a crystal that really has none."], "caution": "Some of these results are doubtful; see the notes after them.", "values": {"refractive_index_at_long_wavelengths": 3.23, "electronic_permittivity": 14.1, "refractive_index_at_589_nm": 1.69, "refractive_index_at_589_nm_by_polarisation": {"at 12° from c": 1.36, "at 12° from a": 1.85, "along b": 1.85}, "birefringence_at_long_wavelengths": 4.061, "birefringence_at_589_nm": 0.495, "abbe_number": null, "onset_of_direct_absorption_at_1_per_μm_eV": 0.29, "onset_above_band_gap_eV": 0.0, "onset_of_direct_absorption_at_10_per_μm_eV": 0.41, "direct_absorption_at_589_nm_per_μm": 2.4, "efficiency_of_an_ideal_solar_cell_0.5_μm_thick_by_direct_absorption_percent": 2.2}, "structure": {"cell": {"a": 4.918, "b": 6.61, "c": 18.838, "beta": 90.14}, "sites": [["Mn", "4g", 0.2508, 0.1768, 0.4068], ["P", "2e", 0, 0.2518, 0.25], ["P", "4g", 0.2399, 0.1272, 0.5762], ["P", "4g", 0.2628, 0.4561, 0.1312], ["O", "4g", 0.0538, 0.0558, 0.9298], ["O", "4g", 0.0662, 0.3514, 0.0828], ["O", "4g", 0.1467, 0.131, 0.3048], ["O", "4g", 0.2052, 0.4039, 0.2124], ["O", "4g", 0.2191, 0.3099, 0.6334], ["O", "4g", 0.3478, 0.2168, 0.5084], ["O", "4g", 0.4242, 0.0247, 0.1126], ["O", "4g", 0.44, 0.4193, 0.3827]], "relaxed_in": "r²SCAN+U (U = 1.7 eV on Mn)", "starting_structure": "a calculated one from the Materials Project"}, "ground_state": {"method": "r²SCAN+U", "program": "dft", "energy_above_hull_meV_per_atom": 14, "magnetic_order": "ferromagnetic", "kind_of_order_is_decided_in_this_method": false}, "notes_on_the_results": {"notes": ["Every transition is moved up by 0.11 eV, which makes the least direct gap 0.29 eV, as in HSE06. That is also its band gap.", "The transition across r²SCAN+U's least direct gap, at Γ, is weak: its Kane energy 2|p|²/m is 0.12 eV, as a mean over polarisations. The first transition at that point whose mean Kane energy is 1 eV or more lies 2.57 eV higher.", "Some polarisation reaches 1 per μm at 0.29 eV, but from 0.64 to 1.13 eV none does, and only at 1.84 eV do they all. The first polarisation lies at 18° from c and the last at 27° from c, 10° apart. In between, the strongest absorption falls back to 0.00 per μm, at 0.73 eV.", "Up to 7 eV, the mean ε₂, smoothed by 0.1 eV, has 5 peaks, of which the lowest in energy and the most prominent are 23 at 0.4 eV, 0.36 at 1.3 eV, 2.0 at 2.8 eV and 1.6 at 5.2 eV.", "Light of 589 nm lies above the direct gap, so the index there is the real part of a complex one, which we haven't tested and which can change fast with the wavelength. The mean index rises by 0.1989 from 656 to 486 nm, for an Abbe number of 3.5, which doesn't count, since the crystal absorbs at or near those wavelengths.", "The mean indices, the absorption, its onsets and the efficiency are from n and k averaged over the three principal polarisations, whose permittivities are the eigenvalues of the complex tensor. The electronic permittivity is the mean of those eigenvalues in the static limit, and so needn't be the mean index squared. At 589 nm the three polarisations have indices of 1.38, 1.84 and 1.85, and coefficients 4πk/λ of 2.1, 3.3 and 1.7 per μm. The principal polarisations aren't all linear here, so their indices differ from those of linear ones, which give the birefringence. The onsets that are given for single polarisations are for linear ones, which needn't be these. Where the polarisations differ much, a real film or powder can be far from their mean, depending on its grains' size and orientation.", "Sunlight (AM1.5G) offers 69.0 mA/cm² above the band gap of 0.29 eV, of which a film 500 nm thick on a mirror, with no reflection at its front, absorbs 38.9. With only the radiative loss of a perfect absorber with that gap, a film's efficiency would be 2.2%.", "At photon energies where a polarisation has a negative ε₁ and an ε₂ under 0.05, it reflects light and hardly absorbs it, so its k counts as zero in the absorption, the onsets and the efficiency. That holds for a uniform film, and for these smeared lines, which have no far tails. Lines with tails could absorb much of that light, and so could a film of very fine grains, unless all three ε₁ are negative. Counting that k would raise the efficiency from 2.2 to 3.7%.", "Where absorption is strong near so narrow a direct gap, a small error in that gap changes the index greatly, even at long wavelengths. So the index, the permittivity and any birefringence may be far off.", "The remaining notes are on the crystal's structure and ground state.", "The magnetic order is undecided, since the lowest states are too close to rank with confidence.", "The gap depends on the order: in r²SCAN+U and on the same k-points, another state, with opposed spins and no net moment, has a gap that is 0.05 eV wider."]}, "run_times": {"this_property": ["HSE06 single point with band energies, 3 runs (46 atoms, 18 k-points, spin-polarised): from 71 s to 83 s (both of those: bands at 6 k-points) on 32 vCPUs (AMD EPYC), summing to 3.9 min.", "PBEsol+U single point, 2 runs (46 atoms, 9 k-points, spin-polarised): 20 to 24 s each on 4 vCPUs (AMD EPYC).", "PBEsol+U search for the lowest filling of the orbitals (46 atoms, 9 k-points, spin-polarised, light settings): 6.4 min on 4 vCPUs (AMD EPYC).", "r²SCAN+U single point with independent-particle optics (46 atoms, 64 k-points, 16-point k-mesh for the optics, 311 bands, k·p interpolation between the k-points, spin-polarised): 2.0 min on 16 vCPUs (AMD EPYC).", "r²SCAN+U single point with independent-particle optics (46 atoms, 64 k-points, 1 k-point for the optics, 73 empty bands, spin-polarised): 2.2 min on 16 vCPUs (AMD EPYC).", "Together these used 3.7 vCPU-hours."]}}